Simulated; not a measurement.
{"formula": "YCo2B2", "space_group": "I4/mmm", "property": "electric field gradients and quadrupole couplings", "method": {"name": "r²SCAN", "program": "dft", "known_error": "In our tests on 74 crystals, 83 quadrupole couplings of various elements lay typically 10% from the measured ones, and within 25% four times in five, though small ones can be far off."}, "notes": ["The gradients are for atoms at rest. Vzz is the tensor's principal value of largest size. A coupling is the size of eQVzz/h, for the isotope's tabulated quadrupole moment Q (Stone, IAEA, INDC(NDS)-0833, 2021)."], "caution": "Some of these results are doubtful; see the notes after them.", "values": {"sites": {"Y": {"Vzz_1e21_V_per_m2": -9.69, "asymmetry": 0.0}, "Co": {"Vzz_1e21_V_per_m2": 1.31, "asymmetry": 0.0, "isotope": "59Co", "quadrupole_coupling_size_MHz": 13.3, "highest_NQR_line_MHz": 2.86}, "B": {"Vzz_1e21_V_per_m2": 1.01, "asymmetry": 0.0, "Vzz_axis": "along c", "isotope": "11B", "quadrupole_coupling_size_MHz": 0.991, "highest_NQR_line_MHz": 0.495}}}, "structure": {"cell": {"a": 3.532, "c": 9.419}, "sites": [["Y", "2a", 0, 0, 0], ["Co", "4d", 0, 0.5, 0.25], ["B", "4e", 0, 0, 0.3451]], "relaxed_in": "r²SCAN", "starting_structure": "a calculated one from the Materials Project"}, "ground_state": {"method": "r²SCAN", "program": "dft", "energy_above_hull_meV_per_atom": 0, "magnetic_order": "none"}, "notes_on_the_results": {"notes": ["By Löwdin's projections, B's p orbital along the axis of Vzz holds 0.83 electrons, and the two across it 0.94 each on average. These counts move charge from anions to cations, so they compare only between sites with like neighbours, and to about 0.03 electron. So small an imbalance says little about the gradient.", "At Y and Co, a coarser mesh of k-points may change the gradient by up to a quarter, or by 0.04 × 10²¹ V/m² where it is small.", "The remaining notes are on the crystal's structure and ground state.", "Learned potentials relaxed some other structures of this formula and put them higher, and DFT didn't calculate them, so one may still be lower."]}, "run_times": {"this_property": ["r²SCAN single point with electric field gradients, 2 runs (5 atoms): 18 s (3,200 k-points) and 35 s (6,912 k-points) on 4 vCPUs (Intel Xeon).", "r²SCAN single point (5 atoms, 1,600 k-points): 14 s on 4 vCPUs (Intel Xeon).", "Together these used 4.5 vCPU-minutes."]}}